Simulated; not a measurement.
{"formula": "BiCuOS", "space_group": "P4/nmm", "property": "relaxed structure and formation energy", "method": {"name": "r²SCAN", "program": "dft", "known_error": "On compounds other than oxides and halides in our tests, it missed measured formation enthalpies by 0.06 eV per atom and volumes by 1.6% on average. Its competing phases and elements may have used one too. Put on one zero, their energies agreed within 0.13 meV per atom in nine of ten, but about one magnetic run in fifty ended in another state."}, "notes": ["A learned potential took the relaxation's first steps, and DFT finished it. No distortion of lower symmetry was looked for, except any that an order of spins or orbitals brings, so the crystal may be unstable against one.", "The values with spin–orbit coupling rest on a further run, with no atom moved. All the others leave it out. In our tests on four compounds of Pb, formation energies lay 0.12 eV per atom below measured enthalpies on average without the coupling, and 0.03 below with it.", "The hull is built from a list of measured and predicted phases of these elements, in the same method. Most of those were relaxed by a learned potential and then loosely by DFT, which in a few left the potential's cell as it was.", "In our tests the cohesive energies of 22 transition metals missed by 0.4 eV per atom on average, and a compound carries its elements' errors in proportion.", "Without spin–orbit coupling, which lowers free atoms of Tl, Pb, Bi and Po, the cohesive energy is too high.", "Our list of phases has no other structure of this formula, so none was compared.", "Its two gaps alone don't show whether spin–orbit coupling has inverted the bands.", "r²SCAN puts Cu's and Ag's filled d levels too high, so such a compound's gap is typically 0.6 to 1.1 eV too narrow, and can close.", "With spin–orbit coupling a gap in r²SCAN is usually too narrow, unless the bands are inverted, so it needn't be nearer the real one than the gap without."], "structure": {"origin_choice": 2, "cell": {"a": 3.858, "c": 8.624}, "sites": [["Bi", "2c", 0.25, 0.25, 0.3525], ["Cu", "2a", 0.75, 0.25, 0], ["O", "2b", 0.75, 0.25, 0.5], ["S", "2c", 0.25, 0.25, 0.8353]], "relaxed_in": "r²SCAN", "before_relaxation": {"source": "a calculated one, made by putting other elements into a structure from the Materials Project or the Crystallography Open Database and relaxing it with the learned potential PET-OMat", "space_group": "P4/nmm", "origin_choice": 2, "cell": {"a": 3.885, "c": 8.682}, "sites": [["Bi", "2c", 0.25, 0.25, 0.3516], ["Cu", "2a", 0.75, 0.25, 0], ["O", "2b", 0.75, 0.25, 0.5], ["S", "2c", 0.25, 0.25, 0.8352]]}}, "values": {"formation_energy_eV_per_atom": -0.763, "energy_above_hull_meV_per_atom": 0, "cohesive_energy_eV_per_atom": 3.76, "band_gap_eV": 0.76, "gap_is_direct": false, "least_direct_gap_eV": 0.85, "density_g_per_cm3": 8.29, "volume_Å3_per_atom": 16.05, "magnetic_order": "none", "formation_energy_with_spin_orbit_eV_per_atom": -0.652, "band_gap_with_spin_orbit_eV": 0.37, "least_direct_gap_with_spin_orbit_eV": 0.44, "dimensions_of_bonding": 3, "is_polar": false, "nearest_neighbours_Å": {"Bi–O": 2.31, "Cu–S": 2.4}, "neighbours": {"Bi": "4 O at 2.31 Å and 4 S at 3.17 Å", "Cu": "4 S at 2.40 Å and 4 Cu at 2.73 Å [CuS₄ tetrahedron]", "O": "4 Bi at 2.31 Å", "S": "4 Cu at 2.40 Å and 4 Bi at 3.17 Å"}, "shortest_distances_of_other_pairs_Å": {"Bi–Cu": 3.6, "Bi–Bi": 3.73}, "lowest_mixture_of_other_formulas": [{"formula": "Bi2O2S", "space_group": "Pnnm", "share_of_atoms": 0.625, "formation_energy_eV_per_atom": -1.044, "structure_is_from": "the Materials Project"}, {"formula": "Cu3S2", "space_group": "P-42_1m", "share_of_atoms": 0.312, "formation_energy_eV_per_atom": -0.267, "structure_is_by_analogy": true}, {"formula": "Cu", "share_of_atoms": 0.062}], "energy_above_that_mixture_meV_per_atom": -27}, "measured": ["Measured: band gap 1.07 eV (powder, infrared diffuse reflectance).", "Measured: band gap 1.07 eV (approximate).", "Measured: optical gap 1.1 eV (powder, 298 K, approximate, optical absorption spectroscopy)."], "notes_on_the_results": {"notes": ["Through its 4 O and 4 S, Bi shares faces with 4 Bi, edges with 4 Bi and 4 Cu, and corners with 4 Bi and 8 Cu. Through its 4 S, Cu shares edges with 4 Bi and 4 Cu, and corners with 8 Bi and 4 Cu (Cu–S–Cu 107°).", "The strongest bonds, judged by their lengths, form layers, but the longer bonds between those, of which the shortest is Bi–S at 3.17 Å, add up to enough for the network to count as three-dimensional.", "The formation energy is relative to rhombohedral Bi, fcc Cu, O₂ molecules and orthorhombic S₈.", "The relaxed crystal is itself among the listed phases, one from OQMD.", "No moments survive from a start with parallel spins.", "The band gap is indirect, from a point near k = (0.16, 0.16, 0) to Z. The least direct gap lies at Z. Here k is in the reciprocal axes of the conventional cell."]}, "run_times": {"relaxation_and_ground_state": ["The learned potential PET-MAD, first guess at the structure, which DFT may not use (8 atoms): 9 s on 4 vCPUs (Intel Xeon).", "r²SCAN single point, 3 runs (8 atoms): from 5 s (100 k-points) to 13 s (512 k-points) on 4 vCPUs (AMD EPYC), summing to 26 s.", "r²SCAN relaxation, 2 runs (8 atoms): 10 s (294 k-points, 2 steps) and 12 s (144 k-points, 6 steps) on 4 vCPUs (AMD EPYC).", "r²SCAN single point with band energies, 2 runs (8 atoms, 192 k-points): 7 s (bands at 10 k-points) and 15 s (bands at 122 k-points) on 4 vCPUs (AMD EPYC).", "r²SCAN+SOC single point with band energies (8 atoms, 100 k-points, bands at 11 k-points): 14 s on 4 vCPUs (AMD EPYC).", "r²SCAN+SOC single point with band energies (8 atoms, 100 k-points, with a search for the band edges over many further k-points): 8 s on 16 vCPUs (AMD EPYC).", "Together these used 8.3 vCPU-minutes."]}}